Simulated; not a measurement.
{"formula": "La5Os2O12", "space_group": "C2/m", "property": "orbital make-up of the electronic states", "method": {"name": "r²SCAN, with Löwdin's projections of the states", "program": "our DFT code", "known_error": "In our tests on 61 crystals, our DFT code and VASP agreed within 0.05 eV on a centre and 1 point on a share nine times in ten, but another choice of orbitals often changes a share by 10 to 60% of itself, and typically moves a centre by 0.1 eV, or by 0.3 for an early metal's d and 0.7 for a metal's p."}, "notes": ["Our DFT code projects the states on free atoms' orbitals, made orthogonal by Löwdin's method, and our own script averages over energy, so counts and shares are approximate.", "A shell's centre is the mean energy of the middle 80% of its filled states, over all its element's atoms, and its marks are the means around their 10% and 90% points. Its count includes its share of the bonds, so a formally empty shell has one too.", "What a shell has below the lowest energy that is counted, as in the 2s bands of N, O and F, is left out, so its count can be short.", "Energies are from the valence-band top, and states are counted down to −12 eV. A shell may have gaps between its marks, so its centre is a mean and needn't be a level. Weight in a distant band can pull a mark far out, and the centre too.", "The shares of the highest filled and the lowest empty state are means over any states that are degenerate with them. Those within 0.3 eV can differ, since a flatter band nearby can outweigh that state.", "The rest of the states lies in shells that aren't named, such as most elements' outer s, or in no orbital, as between the atoms. Most metals' empty p shells aren't projected on, so their neighbours' counts and shares take in part of that weight.", "The d shell of La is wide enough to take in part of the neighbours' states, so its weight in the filled states can be too high.", "The f shell of La is empty in the free atom, so its count is mixed in from other states, and its weight in the filled states depends much on the projection.", "These states are calculated without spin–orbit coupling, which would split Os 5d.", "The remaining notes are on the crystal's structure and ground state.", "The magnetic orders were compared without spin–orbit coupling, which is strong on Os, and can change which is lowest.", "r²SCAN can choose the wrong magnetic order, or give one to a crystal that really has none."], "caution": "The crystal's structure or ground state is in some doubt; see the notes after the results.", "structure": {"cell": {"a": 13.147, "b": 5.79, "c": 7.954, "beta": 107.78}, "sites": [["La", "2a", 0, 0, 0], ["La", "4i", 0.3082, 0, 0.1462], ["La", "4i", 0.3122, 0, 0.6663], ["Os", "4h", 0, 0.2185, 0.5], ["O", "4i", 0.001, 0, 0.6928], ["O", "4i", 0.501, 0, 0.6585], ["O", "8j", 0.1554, 0.2504, 0.0774], ["O", "8j", 0.1576, 0.2438, 0.5776]], "relaxed_in": "r²SCAN", "starting_structure": "a calculated one from the Alexandria database"}, "values": {"filled_shells": {"La 5d": {"electrons_per_atom": 1.1, "centre_eV": -3.76, "lower_mark_eV": -6.1, "upper_mark_eV": -2.3}, "La 4f": {"electrons_per_atom": 0.2, "centre_eV": -2.83, "lower_mark_eV": -4.8, "upper_mark_eV": -1.7}, "Os 5d": {"electrons_per_atom": 5.5, "centre_eV": -4.67, "lower_mark_eV": -7.6, "upper_mark_eV": -0.4}, "O 2p": {"electrons_per_atom": 4.8, "centre_eV": -3.78, "lower_mark_eV": -6.6, "upper_mark_eV": -2.1}}, "shares_within_0.3_eV_of_the_valence_band_top_percent": {"Os 5d": 55, "O 2p": 37, "La 5d": 5, "La 4f": 2, "the rest": 2}, "shares_within_0.3_eV_of_the_conduction_band_bottom_percent": {"Os 5d": 63, "O 2p": 31, "La 5d": 2, "La 4f": 2, "the rest": 2}, "shares_of_the_highest_filled_state_percent": {"Os 5d": 53, "O 2p": 37, "La 5d": 5, "La 4f": 2, "the rest": 3}, "shares_of_the_lowest_empty_state_percent": {"Os 5d": 63, "O 2p": 30, "La 5d": 3, "La 4f": 2, "the rest": 2}}, "ground_state": {"method": "r²SCAN", "program": "our DFT code", "energy_above_hull_meV_per_atom": 44, "magnetic_order": "antiferromagnetic"}, "notes_on_the_results": {"notes": ["The remaining notes are on the crystal's structure and ground state.", "The ground state's band edges weren't searched for again with spin–orbit coupling, so its gap with that may be too wide.", "Without a U, the gap in r²SCAN of a compound with moments on an open d shell can be several times too narrow."]}, "run_times": {"this_property": ["Our DFT code, r²SCAN single point with density of states (38 atoms, 60 k-points, 384-point k-mesh for the density of states, spin-polarised): 17 min on 16 vCPUs (Intel Xeon)."]}}